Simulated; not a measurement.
{"material": "amorphous SiO₂/largely crystalline HfO₂ with an oxide layer of 75% Ti and 25% Pm", "family": "dipole layers between amorphous silica and largely crystalline hafnia", "design": {"dopant": "Ti", "codopant": "Pm", "share": 25}, "added_cations_1e14_per_cm2": {"Pm": 1.81, "Ti": 5.44}, "method": "Learned potentials made this structure. NEP89 quenched the two films, and PET-MAD relaxed them, and then, with every mass set to 25 u, melted the middle of the stack at 5000 K, held it at 3200 K for 4.5 ps, cooled it to 1400 K in 9 ps and then to 100 K, and relaxed it. r²SCAN in our DFT code at 500 eV (PAW, Γ point, dipole correction) then relaxed it for up to 12 steps, towards 0.12 eV/Å. Atoms tagged 0 stayed where the potentials put them, and those tagged 2 moved as one body. The undoped stacks' and crystalline oxides' values were calculated beforehand in our DFT code, with the same PAW files. A threshold shift is the vacuum step of a blank, which is the same stack with a layer of HfO₂, less this stack's. The learned potential is poor for open 4f shells, so it melted La in place of Pm, and only the DFT relaxation tells the two apart. There Pm is trivalent, with its 4f electrons held in the core, so their levels are left out of the gap.", "check_against_measurements": "This method missed its check: for six elements, differences between mean shifts were 0.32 V off, where 0.25 was allowed and predicting no change gives 0.44. That supports a large change's direction, and not its size. The other quantities are unchecked. No measured shift was compared for Pm. Measured with Ti alone, in other stacks: about +0.25 V for 1 nm of its oxide (Maeng et al., Applied Physics Letters 96, 082905, 2010).", "limits": "There is no silicon channel, gate metal or fixed charge, and the layer was put at the interface by hand. The potentials have no explicit long-range electrostatics. PET-MAD's energies favour large dipoles more than r²SCAN's do, so it probably exaggerates differences between layers. The slab's free faces can set its gap. The melt's height is fixed by an assumed volume for each oxide, which the added thickness mostly repeats.", "note": "This is one small glass. Its step scatters from glass to glass by 0.6 to 1.2 V, depending on the layer, so only the mean of many is a prediction. A state's shares are as our DFT code divides it among the atoms, and another division would give other shares.", "caution": "Some of these results are doubtful; see the notes after them.", "zero_of_the_shifts": "The blank only adds HfO₂ to HfO₂, which should shift nothing, yet its vacuum step lies 0.26 ± 0.05 V from that of the stack with no layer, for an unknown cause. So the zero of these shifts is unsure by about that much, and those from the blank were mostly more negative than the measured ones. This layer's mean shift is negative from the blank and positive from the stack with no layer, so the calculation doesn't show which way it moves a threshold.", "threshold_shift_of_all_cells_V": {"mean": -0.133, "standard_error": 0.073, "cells": 127, "mean_from_the_stack_with_no_layer": 0.135}, "r2SCAN": {"vacuum_step_hafnia_less_silica_eV": -2.731, "slab_gap_eV": 2.811, "highest_filled_state_shares": {"O": 0.95, "Si": 0.02, "Hf": 0.0, "Ti": 0.01, "Pm": 0.02}, "lowest_empty_state_shares": {"O": 0.21, "Si": 0.0, "Hf": 0.08, "Ti": 0.7, "Pm": 0.0}, "threshold_shift_V": 0.732, "largest_force_left_eV_per_angstrom": 0.115, "dopants": {"Pm": {"effective_coordination_number": 4.48, "oxygen_bond_angstrom": 2.335, "share_of_its_oxygens_on_Si": 0.11, "share_of_its_oxygens_on_Hf": 0.67}, "Ti": {"effective_coordination_number": 4.46, "oxygen_bond_angstrom": 1.868, "share_of_its_oxygens_on_Si": 0.29, "share_of_its_oxygens_on_Hf": 0.5}}, "Si_O_Si_bridges": 42, "oxygens_on_one_Si": 12, "O_O_bonds": 0}, "HSE06_on_that_structure": {"vacuum_step_hafnia_less_silica_eV": -2.898, "slab_gap_eV": 4.063}, "structure_from_the_learned_potentials": {"cell_angstrom": [10.5, 10.5, 29.0], "elements": "O O O O Si O O Si O O O Si O O Si O O Si O O O O O O O O O O Si O Si O Si O O Si O Si O O O O Si O Si O O Si O O Si Si Si O O Si O O O O O Si Si O Si Si O Si Si Si O O O O O O O O O O O Hf Hf O Hf Hf O O O O O O O O O O O O O Hf O Hf O Hf O O O Hf O O O O Hf O O O O O Hf O Hf O Hf Hf Hf Hf Hf Hf Hf Hf O O O Hf Hf O O Hf O O O Hf O Hf O O Ti Ti O Pm O O O Ti O Ti O Pm O O Ti O O O O O Ti", "tags": "10111101010011110011001101001001100010001001010101010111000000010100100111211111222121211122212122222212121112221111221211211111212212222222111211111111111111111111111", "positions_angstrom": [[1.122, 2.062, 9.738], [8.316, 8.392, 5.394], [8.97, 3.629, 9.873], [3.019, 8.787, 11.476], [2.006, 2.379, 11.078], [10.222, 5.403, 12.093], [6.318, 6.711, 5.216], [4.736, 3.824, 10.41], [1.421, 1.264, 5.469], [6.576, 0.361, 10.322], [6.534, 1.057, 5.894], [5.37, 5.598, 5.907], [5.24, 8.7, 9.865], [4.401, 4.991, 9.382], [7.574, 9.815, 11.135], [1.356, 3.408, 12.111], [9.181, 1.003, 5.536], [1.27, 0.757, 8.766], [2.06, 8.511, 17.729], [8.79, 10.327, 12.031], [0.269, 9.429, 5.67], [5.67, 9.144, 5.702], [8.396, 7.256, 12.388], [3.283, 7.229, 9.357], [2.613, 5.385, 7.51], [6.998, 2.517, 17.691], [7.86, 4.992, 8.072], [8.038, 2.604, 7.252], [0.694, 8.368, 16.737], [3.978, 0.631, 5.67], [2.709, 4.539, 6.126], [9.278, 6.261, 9.91], [4.094, 7.862, 10.645], [3.137, 3.019, 6.423], [5.168, 0.045, 7.968], [8.206, 8.943, 8.294], [1.451, 9.984, 9.742], [0.126, 0.5, 6.053], [1.202, 4.577, 5.534], [2.591, 0.856, 7.839], [4.958, 4.276, 11.953], [9.595, 8.329, 7.716], [6.825, 8.054, 5.977], [6.586, 9.08, 12.261], [2.78, 1.459, 6.338], [3.92, 0.362, 10.205], [8.992, 4.563, 5.732], [8.903, 6.036, 11.482], [10.44, 6.802, 5.742], [6.205, 3.262, 9.968], [10.389, 5.257, 6.214], [2.601, 10.222, 10.892], [3.793, 6.082, 8.351], [7.635, 2.51, 11.993], [0.628, 4.724, 14.356], [7.596, 3.562, 10.783], [3.939, 5.173, 5.238], [8.042, 10.459, 7.729], [7.034, 8.044, 7.606], [0.086, 0.824, 7.665], [4.993, 6.322, 7.308], [9.786, 8.22, 6.1], [7.77, 4.099, 6.722], [8.15, 8.902, 9.893], [9.235, 4.966, 8.941], [5.263, 10.288, 9.552], [6.305, 4.276, 6.064], [5.329, 0.082, 6.345], [1.056, 4.864, 12.802], [7.97, 1.132, 6.617], [10.423, 5.112, 7.849], [4.825, 6.956, 11.76], [0.499, 6.904, 16.159], [4.584, 3.46, 16.293], [5.756, 7.023, 23.73], [9.892, 3.525, 20.137], [1.848, 3.314, 16.516], [4.618, 3.632, 19.933], [4.585, 0.077, 20.12], [0.635, 9.575, 15.656], [8.519, 1.771, 21.968], [1.799, 8.768, 23.357], [4.385, 0.02, 22.257], [7.377, 5.247, 18.246], [9.633, 3.522, 22.257], [3.307, 3.667, 17.926], [5.797, 5.266, 21.774], [8.251, 10.481, 16.565], [4.474, 8.823, 18.204], [7.46, 8.386, 18.733], [8.198, 7.018, 23.783], [2.947, 0.019, 23.781], [3.27, 5.27, 21.969], [10.059, 1.579, 15.209], [0.506, 7.021, 23.729], [1.899, 10.367, 19.958], [5.756, 3.519, 23.732], [0.549, 8.768, 21.772], [2.947, 3.519, 23.785], [1.798, 5.269, 23.357], [8.198, 0.019, 23.781], [7.051, 8.768, 23.358], [2.294, 5.875, 12.459], [1.799, 1.767, 23.357], [2.123, 7.045, 19.984], [0.547, 5.27, 21.77], [9.862, 10.359, 20.07], [0.713, 8.599, 19.751], [4.927, 7.014, 20.052], [3.27, 1.77, 21.968], [8.521, 8.768, 21.968], [8.518, 5.27, 21.967], [5.988, 5.131, 19.66], [7.012, 0.251, 19.537], [1.831, 3.302, 19.4], [10.065, 6.982, 20.182], [8.198, 3.521, 23.784], [5.797, 1.761, 21.775], [3.427, 7.021, 18.514], [0.546, 1.76, 21.773], [0.443, 4.814, 16.296], [10.035, 5.062, 18.227], [7.05, 1.767, 23.359], [5.892, 8.948, 19.689], [8.224, 1.984, 16.047], [0.796, 5.22, 19.687], [3.217, 10.479, 18.524], [0.513, 1.698, 19.55], [4.384, 3.52, 22.261], [5.924, 1.937, 19.445], [2.947, 7.019, 23.782], [5.798, 8.767, 21.774], [9.423, 1.823, 18.275], [9.635, 0.02, 22.255], [7.05, 5.269, 23.359], [3.27, 8.769, 21.967], [0.507, 3.521, 23.726], [4.385, 7.021, 22.258], [5.757, 0.02, 23.73], [0.506, 0.02, 23.729], [7.211, 3.471, 19.989], [8.553, 10.037, 18.413], [4.171, 1.721, 18.219], [9.635, 7.02, 22.255], [4.665, 5.437, 18.013], [5.414, 6.129, 14.085], [6.624, 2.263, 13.488], [4.074, 5.505, 12.928], [2.123, 0.929, 11.862], [8.804, 9.586, 14.143], [1.482, 0.907, 17.756], [4.838, 2.047, 13.704], [10.141, 8.743, 17.958], [6.612, 7.412, 13.053], [9.085, 3.835, 16.492], [1.075, 0.98, 15.916], [7.141, 3.409, 14.796], [6.331, 5.128, 16.033], [7.238, 7.879, 14.623], [3.303, 4.295, 14.127], [8.597, 3.73, 18.531], [2.571, 1.183, 15.022], [2.116, 5.489, 17.949], [7.402, 0.94, 14.395], [7.582, 5.057, 11.488], [3.43, 2.889, 10.493], [3.642, 2.739, 14.875]]}, "structure_after_r2SCAN": {"cell_angstrom": [10.5, 10.5, 29.0], "elements": "O O O O Si O O Si O O O Si O O Si O O Si O O O O O O O O O O Si O Si O Si O O Si O Si O O O O Si O Si O O Si O O Si Si Si O O Si O O O O O Si Si O Si Si O Si Si Si O O O O O O O O O O O Hf Hf O Hf Hf O O O O O O O O O O O O O Hf O Hf O Hf O O O Hf O O O O Hf O O O O O Hf O Hf O Hf Hf Hf Hf Hf Hf Hf Hf O O O Hf Hf O O Hf O O O Hf O Hf O O Ti Ti O Pm O O O Ti O Ti O Pm O O Ti O O O O O Ti", "tags": "10111101010011110011001101001001100010001001010101010111000000010100100111211111222121211122212122222212121112221111221211211111212212222222111211111111111111111111111", "positions_angstrom": [[1.164, 2.087, 9.704], [8.316, 8.392, 5.394], [9.03, 3.591, 9.822], [3.025, 8.82, 11.502], [2.046, 2.418, 11.03], [10.301, 5.598, 12.215], [6.318, 6.711, 5.216], [4.802, 3.835, 10.393], [1.421, 1.264, 5.469], [6.608, 0.332, 10.314], [6.534, 1.057, 5.894], [5.37, 5.598, 5.907], [5.232, 8.687, 9.888], [4.448, 4.966, 9.339], [7.604, 9.786, 11.133], [1.348, 3.512, 11.957], [9.181, 1.003, 5.536], [1.27, 0.757, 8.766], [2.427, 8.377, 17.597], [8.861, 10.222, 12.018], [0.269, 9.429, 5.67], [5.67, 9.144, 5.702], [8.322, 7.209, 12.432], [3.293, 7.18, 9.427], [2.613, 5.385, 7.51], [7.312, 2.311, 17.597], [7.86, 4.992, 8.072], [8.038, 2.604, 7.252], [1.038, 8.214, 16.643], [3.978, 0.631, 5.67], [2.709, 4.539, 6.126], [9.263, 6.218, 9.965], [4.092, 7.867, 10.694], [3.137, 3.019, 6.423], [5.168, 0.045, 7.968], [8.206, 8.943, 8.294], [1.46, 10.005, 9.768], [0.126, 0.5, 6.053], [1.202, 4.577, 5.534], [2.591, 0.856, 7.839], [5.037, 4.363, 11.909], [9.595, 8.329, 7.716], [6.825, 8.054, 5.977], [6.59, 9.107, 12.271], [2.78, 1.459, 6.338], [3.952, 0.368, 10.215], [8.992, 4.563, 5.732], [8.92, 6.003, 11.541], [10.44, 6.802, 5.742], [6.27, 3.24, 9.996], [10.389, 5.257, 6.214], [2.623, 10.256, 10.9], [3.793, 6.082, 8.351], [7.813, 2.339, 11.9], [0.748, 4.562, 14.324], [7.695, 3.473, 10.766], [3.939, 5.173, 5.238], [8.042, 10.459, 7.729], [7.034, 8.044, 7.606], [0.086, 0.824, 7.665], [4.993, 6.322, 7.308], [9.786, 8.22, 6.1], [7.77, 4.099, 6.722], [8.144, 8.859, 9.893], [9.235, 4.966, 8.941], [5.281, 10.273, 9.548], [6.305, 4.276, 6.064], [5.329, 0.082, 6.345], [1.123, 4.89, 12.786], [7.97, 1.132, 6.617], [10.423, 5.112, 7.849], [4.825, 7.006, 11.861], [0.85, 6.74, 16.098], [4.87, 3.344, 16.153], [6.173, 6.876, 23.631], [10.278, 3.386, 20.051], [2.167, 3.186, 16.449], [5.003, 3.497, 19.838], [4.965, -0.058, 20.013], [0.906, 9.395, 15.543], [8.935, 1.624, 21.868], [2.215, 8.621, 23.257], [4.802, -0.127, 22.158], [7.677, 5.062, 18.058], [10.049, 3.375, 22.158], [3.643, 3.526, 17.814], [6.213, 5.119, 21.675], [8.686, 10.312, 16.473], [4.846, 8.69, 18.105], [7.835, 8.233, 18.649], [8.614, 6.871, 23.683], [3.363, -0.128, 23.682], [3.686, 5.123, 21.87], [10.392, 1.457, 15.114], [0.922, 6.874, 23.629], [2.3, 10.222, 19.863], [6.173, 3.372, 23.633], [0.965, 8.621, 21.672], [3.363, 3.372, 23.685], [2.214, 5.122, 23.257], [8.614, -0.128, 23.681], [7.467, 8.621, 23.258], [2.384, 5.904, 12.582], [2.215, 1.62, 23.257], [2.529, 6.933, 19.884], [0.963, 5.123, 21.671], [10.252, 10.215, 19.975], [1.116, 8.467, 19.649], [5.303, 6.864, 19.946], [3.686, 1.624, 21.869], [8.937, 8.622, 21.868], [8.934, 5.123, 21.867], [6.35, 4.994, 19.535], [7.385, 0.102, 19.432], [2.199, 3.154, 19.312], [10.46, 6.847, 20.09], [8.614, 3.374, 23.685], [6.213, 1.614, 21.675], [3.8, 6.889, 18.391], [0.963, 1.613, 21.673], [0.756, 4.661, 16.244], [10.354, 4.945, 18.17], [7.466, 1.62, 23.259], [6.265, 8.806, 19.582], [8.561, 1.827, 15.973], [1.165, 5.087, 19.59], [3.592, 10.343, 18.412], [0.88, 1.56, 19.444], [4.8, 3.374, 22.161], [6.292, 1.79, 19.329], [3.363, 6.872, 23.683], [6.214, 8.62, 21.675], [9.766, 1.694, 18.207], [10.052, -0.127, 22.156], [7.466, 5.122, 23.259], [3.686, 8.622, 21.868], [0.923, 3.374, 23.627], [4.801, 6.874, 22.158], [6.173, -0.127, 23.631], [0.922, -0.127, 23.629], [7.591, 3.343, 19.873], [8.93, 9.878, 18.326], [4.516, 1.593, 18.118], [10.051, 6.873, 22.156], [5.018, 5.291, 17.89], [5.526, 6.063, 14.188], [6.917, 2.076, 13.445], [4.166, 5.49, 12.975], [2.149, 0.986, 11.857], [8.972, 9.438, 14.081], [1.81, 0.755, 17.667], [5.124, 1.971, 13.591], [10.512, 8.583, 17.885], [6.596, 7.49, 13.145], [9.411, 3.67, 16.453], [1.368, 0.781, 15.822], [7.478, 3.246, 14.728], [6.581, 4.904, 15.938], [7.284, 7.996, 14.674], [3.417, 4.101, 14.019], [8.961, 3.595, 18.436], [2.88, 1.005, 14.962], [2.465, 5.346, 17.888], [7.654, 0.758, 14.408], [7.723, 4.893, 11.598], [3.507, 2.89, 10.521], [3.891, 2.593, 14.756]]}, "notes_on_the_results": {"known_limit": "Where our DFT code holds a lanthanide's 4f shell in the core, it uses pslibrary's PAW files with an added f projector. That projector was set by agreement with VASP, so a repeat in VASP isn't wholly independent. "}, "run_times": ["melt and quench of 2 cells with the learned potential PET-MAD, 64 runs (167 atoms): 2,032 to 8,424 s each on 4 vCPUs (AMD EPYC, Intel Xeon).", "r²SCAN relaxation in our DFT code, 128 runs (167 atoms): 123 to 1,285 s each on 16 vCPUs (AMD EPYC, Intel Xeon).", "HSE06 single point in our DFT code, 4 runs (167 atoms): 502 to 1,219 s each on 16 vCPUs (AMD EPYC, Intel Xeon)."]}